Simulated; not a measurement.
{"formula": "CeBr3", "space_group": "P6_3/m", "property": "dielectric response", "method": {"name": "r²SCAN+U (U = 1 eV on Ce) finite displacements for the vibrations and the Born charges, by forces and Berry phases, and HSE06 perturbation theory for the electronic permittivity, at 0 K, in its magnetic order and averaged over that order's domains", "program": "dft", "known_error": "In our tests of this method on magnetic insulators in which HSE06 gave a value, most of them with a U, the electronic permittivity was typically 5% from the measured one (12 crystals, whose mean errors reached 10%), and the static one typically 7% (15, many measured at room temperature, whose mean errors reached 21%)."}, "notes": ["The indices and the reflectance, at normal incidence, hold well below the gap and above the vibrations, and the polarisability is by Clausius and Mossotti's relation. A single permittivity is a mean over directions, and the single index and the reflectance follow from the mean electronic permittivity. The principal indices are listed lowest first, and the birefringence is their spread.", "Tensors have x along a and y in the plane of a and b, and a Born tensor is that of the atom at its site's listed position, with a row for each direction of the field.", "The listed frequencies are harmonic, at Γ and transverse, with each degenerate set given once. Stability away from Γ wasn't calculated.", "The remaining notes are on the crystal's structure and ground state.", "In our tests on UO₂, CeO₂ and CeF₃, the gap in r²SCAN+U was about 1 to 3 eV too narrow (against the measured gaps in Chen and Kaltsoyannis, J. Phys. Chem. C 126, 11426, 2022; Lukens et al., Chemical Science, 2023; and Itoh et al., Journal of Luminescence, 2009).", "r²SCAN+U can choose the wrong magnetic order, or give one to a crystal that really has none."], "caution": "Some of these results are doubtful; see the notes after them.", "structure": {"cell": {"a": 8.084, "c": 4.43}, "sites": [["Ce", "2c", "1/3", "2/3", 0.25], ["Br", "6h", 0.389, 0.0885, 0.25]], "relaxed_in": "r²SCAN+U (U = 1 eV on Ce)", "starting_structure": "a calculated one from the Materials Project"}, "values": {"static_permittivity": 10.5, "electronic_permittivity": 4.08, "ionic_permittivity": 6.38, "refractive_index": 2.02, "principal_refractive_indices": [1.983, 1.983, 2.092], "birefringence": 0.11, "reflectance_below_the_gap": 0.114, "electronic_polarisability_Å3_per_formula_unit": 15.2, "static_permittivity_tensor": [[8.91, 0, 0], [0, 8.91, 0], [0, 0, 13.6]], "electronic_permittivity_tensor": [[3.93, 0, 0], [0, 3.93, 0], [0, 0, 4.38]], "born_charges_e": [{"site": "Ce", "mean": 4.1, "tensor": [[3.69, -0.06, 0], [0.06, 3.69, 0], [0, 0, 4.94]]}, {"site": "Br", "mean": -1.37, "tensor": [[-0.68, -0.02, 0], [-0.06, -1.78, 0], [0, 0, -1.65]]}], "infrared_active_frequencies_cm-1": [104, 108, 133], "permittivity_that_each_adds": [2.26, 3.07, 1.06], "other_optical_frequencies_cm-1": [68, 70, 73, 103, 105, 115, 129, 133, 138, 139, 157], "highest_polar_longitudinal_frequency_cm-1": 191}, "measured": ["Measured: refractive index 1.9 (single crystal, at 371 nm).", "Measured: refractive index 2.12 (at 633 nm, Pfund's method)."], "ground_state": {"method": "r²SCAN+U", "program": "dft", "energy_above_hull_meV_per_atom": 0, "magnetic_order": "ferromagnetic", "kind_of_order_is_decided_in_this_method": false}, "notes_on_the_results": {"notes": ["Perturbation theory here doesn't take r²SCAN with spin, so the electronic permittivity is HSE06's, on the same structure. The field's k-mesh was a little too coarse. So HSE06's response is corrected by half of the change that PBEsol+U shows from that mesh to a converged one, since HSE06's electronic permittivity changed by about that share in our tests. Uncorrected, the mean electronic permittivity is 4.08.", "Of the 6.38 that the ions add to the mean permittivity, 3.07 comes from the vibration at 108 cm⁻¹ (kinetic energy 63% Ce and 37% Br), 2.26 from that at 104 cm⁻¹ (68% Br and 32% Ce) and 1.06 from that at 133 cm⁻¹ (69% Br and 31% Ce). The polar vibrations' mean frequency, weighted by what each adds and taken over inverse squares, is 110 cm⁻¹.", "The lowest optical vibration's kinetic energy is 84% Ce and 16% Br, and the highest one's 100% Br.", "The structure's symmetry forbids piezoelectricity.", "For comparison, the crystal was relaxed again and calculated wholly in PBEsol, with a U of 4 eV on Ce. Its volume there is 4.6% smaller. Its gap on the k-mesh is then 3.28 eV. That gives a mean electronic permittivity of 4.71 and a static one of 9.57, with the lowest vibration at 73 cm⁻¹. That relaxation, and any run in PBEsol with phonons or Berry phases, count in this record's times, but not in its values.", "The remaining notes are on the crystal's structure and ground state.", "The magnetic order is undecided, since the lowest states are too close to rank with confidence.", "The gap depends on the order: in r²SCAN+U and on the same k-points, another state, with opposed spins and no net moment, has a gap that is 0.09 eV wider."]}, "run_times": {"this_property": ["r²SCAN+U finite-difference Γ-point phonons with their ground state (8 atoms, 96 k-points, spin-polarised): 3.6 min on 16 vCPUs (AMD EPYC).", "r²SCAN+U single point with Berry-phase polarisation (8 atoms, 112 k-points, spin-polarised): 75 s on 4 vCPUs (AMD EPYC).", "r²SCAN+U single point with Berry-phase polarisation, 8 runs (8 atoms, 112 k-points, spin-polarised): 56 to 74 s each on 16 vCPUs (AMD EPYC), summing to 8.6 min.", "HSE06 single point (8 atoms, 36 k-points, spin-polarised): 2.2 min on 16 vCPUs (AMD EPYC).", "HSE06 DFPT permittivity and Born charges with their ground state (8 atoms, 36 k-points, spin-polarised): 2.2 h on 32 vCPUs (AMD EPYC).", "PBEsol+U single point, 7 runs (8 atoms, spin-polarised): from 15 s (45 k-points, light settings) to 68 s (45 k-points) on 4 vCPUs (AMD EPYC), summing to 3.6 min.", "PBEsol+U search for the lowest filling of the orbitals, 3 runs (8 atoms, 16 k-points, spin-polarised, light settings): 9 to 32 s each on 4 vCPUs (AMD EPYC), summing to 50 s.", "PBEsol+U single point with band energies, 4 runs (8 atoms, 225 k-points, spin-polarised): from 44 s (bands at 3 k-points) to 81 s (bands at 58 k-points) on 4 vCPUs (AMD EPYC), summing to 4.2 min.", "PBEsol+U DFPT permittivity and Born charges with their ground state (8 atoms, 36 k-points, spin-polarised): 2.2 min on 4 vCPUs (AMD EPYC).", "PBEsol+U DFPT permittivity and Born charges with their ground state (8 atoms, 45 k-points, 96-point k-mesh for the field's response in a reduced basis, 288-point k-mesh for the sum of the electric susceptibility, spin-polarised): 83 s on 16 vCPUs (AMD EPYC).", "PBEsol+U relaxation (8 atoms, 45 k-points, spin-polarised, 9 steps): 1.7 min on 4 vCPUs (AMD EPYC).", "PBEsol+U relaxation (8 atoms, 225 k-points, spin-polarised, 5 steps): 53 s on 16 vCPUs (AMD EPYC).", "PBEsol+U DFPT Γ-point phonons, permittivity and Born charges with their ground state (8 atoms, 45 k-points, 96-point k-mesh for the field's response in a reduced basis, 288-point k-mesh for the sum of the electric susceptibility, spin-polarised): 2.2 min on 16 vCPUs (AMD EPYC).", "Together these used 78 vCPU-hours."]}}